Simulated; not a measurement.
{"formula": "YBS3", "space_group": "P2_1/c", "property": "Seebeck coefficient against doping and temperature", "of": {"carriers": "electrons"}, "method": {"name": "Boltzmann equation at a constant relaxation time, on r²SCAN's bands with spin–orbit coupling", "program": "The DFT code and BoltzTraP2 26.3.1", "known_error": "In our only tests with gaps over 1 eV in r²SCAN, on three oxides and TiCoSb, whose gaps reach 2.2 eV, it fell short of all 14 measured coefficients, typically by a third. Our checks add no k-points between the lines that a note describes, so a value can occasionally be off by several times what they show, above all where many bands cross near an edge, as in a supercell."}, "notes": ["Each mass is that of one parabolic band with as many electrons and the same conductivity or Seebeck coefficient.", "The values without an axis are for grains of all orientations side by side. In so low a symmetry the axes are the conductivity's principal ones, which are found anew at each doping and temperature.", "While one sign of carrier conducts, the coefficient depends on how the relaxation time changes with energy, and not on its length. The second set of values has scattering in proportion to the density of states, which in doped crystals missed measurements by more, nearly always falling short, and sometimes had the wrong sign.", "The highest power factor is sought among the dopings of 10¹⁷ to 10²¹ per cm³ that give the coefficient the carriers' own sign, and leave the Fermi level within 0.5 eV of the gap.", "Doping only moves the Fermi level in the static crystal's bands, which is crude at 10²¹ per cm³. Phonon drag and polarons are left out, and whether the crystal can be so doped or so heated isn't calculated.", "The remaining notes are on the crystal's structure and ground state.", "The gap in r²SCAN is typically 20 to 30% too narrow, by our tests."], "values": {"net_doping_per_cm3": [1e+18, 1e+19, 1e+20, 1e+21], "seebeck_coefficient_microvolt_per_K": {"300 K": [-574, -378, -200, -78], "600 K": [-690, -492, -298, -123], "900 K": [-736, -537, -340, -149]}, "seebeck_coefficient_with_scattering_by_density_of_states_microvolt_per_K": {"300 K": [-488, -291, -111, -35], "600 K": [-602, -404, -213, -68], "900 K": [-667, -469, -274, -101]}, "seebeck_coefficient_by_axis_microvolt_per_K": {"best conducting": {"300 K": [-561, -365, -188, -77], "600 K": [-686, -489, -298, -124], "900 K": [-739, -541, -344, -151]}, "second": {"300 K": [-594, -398, -215, -65], "600 K": [-685, -486, -289, -110], "900 K": [-722, -524, -327, -136]}, "third": {"300 K": [-567, -372, -200, -106], "600 K": [-708, -510, -318, -144], "900 K": [-753, -555, -358, -163]}}, "conductivity_over_relaxation_time_1e18_per_ohm_m_s": {"300 K": [0.026, 0.25, 2.4, 17], "600 K": [0.018, 0.18, 1.8, 14], "900 K": [0.014, 0.14, 1.4, 12]}, "conductivity_over_relaxation_time_by_axis_1e18_per_ohm_m_s": {"best conducting": {"300 K": [0.037, 0.37, 3.3, 24], "600 K": [0.024, 0.24, 2.4, 20], "900 K": [0.019, 0.19, 1.9, 16]}, "second": {"300 K": [0.027, 0.27, 2.6, 17], "600 K": [0.021, 0.21, 2.0, 14], "900 K": [0.015, 0.15, 1.5, 12]}, "third": {"300 K": [0.013, 0.13, 1.1, 9.4], "600 K": [0.0099, 0.099, 0.96, 8.7], "900 K": [0.0083, 0.083, 0.82, 7.5]}}, "fermi_level_above_the_conduction_band_bottom_eV": {"300 K": [-0.1, -0.04, 0.03, 0.14], "600 K": [-0.28, -0.16, -0.04, 0.11], "900 K": [-0.49, -0.31, -0.13, 0.08]}, "conductivity_mass_in_electron_masses": {"300 K": [1.1, 1.1, 1.2, 1.7], "600 K": [1.5, 1.5, 1.6, 2.0], "900 K": [2.0, 2.0, 2.0, 2.4]}, "seebeck_mass_in_electron_masses": {"300 K": [1.9, 1.9, 2.1, 2.7], "600 K": [2.3, 2.3, 2.3, 2.3], "900 K": [2.2, 2.2, 2.2, 2.0]}, "highest_power_factor_over_relaxation_time_1e10_W_per_m_K2_s": {"300 K": 12, "600 K": 24, "900 K": 28}, "doping_at_that_power_factor_per_cm3": {"300 K": 4e+20, "600 K": 5e+20, "900 K": 6e+20}, "seebeck_coefficient_at_that_power_factor_microvolt_per_K": {"300 K": -117, "600 K": -168, "900 K": -186}, "gap_of_these_bands_eV": 2.27}, "structure": {"cell": {"a": 6.262, "b": 7.133, "c": 10.463, "beta": 124.07}, "sites": [["Y", "4e", 0.2028, 0.1282, 0.2474], ["B", "4e", 0.1972, 0.6521, 0.0936], ["S", "4e", 0.0617, 0.1973, 0.9321], ["S", "4e", 0.2756, 0.6855, 0.9523], ["S", "4e", 0.3843, 0.0041, 0.7551]], "relaxed_in": "r²SCAN", "starting_structure": "a calculated one from the Alexandria database"}, "ground_state": {"method": "r²SCAN", "program": "dft", "energy_above_hull_meV_per_atom": 28, "magnetic_order": "none"}, "notes_on_the_results": {"notes": ["The bands have a gap of 2.27 eV, against a gap of 2.27 eV without spin–orbit coupling.", "Within 0.3 eV of their bottom, the conduction bands have minima at the zone-boundary point k = (0.5, 0.5, 0) (one valley, shared by 2 bands). Here k is in the reciprocal axes of the conventional cell. Valleys with a barrier of under 15 meV between them count as one. Where two bands cross, the interpolation can make the crossing look like a valley.", "The sums count the calculated bands' states within 1.2 eV of the band edges, with BoltzTraP2's limit on the Fermi function's argument (fd._FD_XMAX) set to 60. For the second set, our script finds the mean squared velocity at each energy in bins of 0.005 meV, on up to eight randomly shifted k-meshes.", "BoltzTraP2 interpolated the bands from 556 k-points that symmetry leaves distinct, and misses further points near the edges by about 1 meV. The crystal's lattice planes lie up to 8.7 Å apart, so each k-point near a band edge was put on a line of 16 across the zone, at right angles to those planes. As a check, the sums were repeated with lines of half as many, and with a Fourier series that is smoother from one line to the next, each time with other random shifts. That changes the given tables of Seebeck coefficients and conductivities by 2% or less, with a coefficient's size taken as at least 86 μV/K and at most 500."]}, "run_times": {"this_property": ["r²SCAN+SOC single point with band energies, 3 runs (20 atoms, 24 k-points): from 8 s (bands at 5 k-points) to 84 s (bands at 218 k-points) on 16 vCPUs (AMD EPYC), summing to 1.9 min.", "r²SCAN+SOC single point with band energies, 2 runs (20 atoms, 24 k-points, bands at 168 k-points): 64 s to 3.0 min each on 16 vCPUs (Intel Xeon).", "BoltzTraP2, band interpolation and Boltzmann transport, 3 runs (20 atoms, 14 bands): from 11 s (300 irreducible k-points) to 16 s (556 irreducible k-points) on 4 vCPUs (Intel Xeon), summing to 40 s.", "BoltzTraP2, band interpolation and search for valleys (20 atoms, 14 bands, 226 irreducible k-points): 3 s on 4 vCPUs (AMD EPYC).", "Together these used 98 vCPU-minutes."]}}